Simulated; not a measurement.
{"material": "amorphous SiO₂/largely crystalline HfO₂ with an oxide layer of 75% Mg and 25% Sc", "family": "dipole layers between amorphous silica and largely crystalline hafnia", "design": {"dopant": "Mg", "codopant": "Sc", "share": 25}, "added_cations_1e14_per_cm2": {"Mg": 5.44, "Sc": 1.81}, "method": "Learned potentials made this structure. NEP89 quenched the two films, and PET-MAD relaxed them, and then, with every mass set to 25 u, melted the middle of the stack at 5000 K, held it at 3200 K for 4.5 ps, cooled it to 1400 K in 9 ps and then to 100 K, and relaxed it. r²SCAN at 500 eV (PAW, Γ point, dipole correction) then relaxed it for up to 12 steps, towards 0.12 eV/Å. Atoms tagged 0 stayed where the potentials put them, and those tagged 2 moved as one body. The undoped stacks' and crystalline oxides' values were calculated beforehand in the DFT code, with the same PAW files. A threshold shift is the vacuum step of a blank, which is the same stack with a layer of HfO₂, less this stack's.", "check_against_measurements": "This method missed its check: for six elements, differences between mean shifts were 0.32 V off, where 0.25 was allowed and predicting no change gives 0.44. That supports a large change's direction, and not its size. The other quantities are unchecked. Measured with Sc alone, in other stacks: −0.05 V for a whole film of its oxide, with fixed charge taken out (Adachi et al., ECS Transactions 11(4), 157, 2007).", "limits": "There is no silicon channel, gate metal or fixed charge, and the layer was put at the interface by hand. The potentials have no explicit long-range electrostatics. PET-MAD's energies favour large dipoles more than r²SCAN's do, so it probably exaggerates differences between layers. The slab's free faces can set its gap. The melt's height is fixed by an assumed volume for each oxide, which the added thickness mostly repeats.", "note": "This is one small glass. Its step scatters from glass to glass by 0.6 to 1.2 V, depending on the layer, so only the mean of many is a prediction. A state's shares are as the DFT code divides it among the atoms, and another division would give other shares.", "zero_of_the_shifts": "The blank only adds HfO₂ to HfO₂, which should shift nothing, yet its vacuum step lies 0.26 ± 0.05 V from that of the stack with no layer, for an unknown cause. So the zero of these shifts is unsure by about that much, and those from the blank were mostly more negative than the measured ones.", "threshold_shift_of_all_cells_V": {"mean": -0.385, "standard_error": 0.079, "cells": 128, "mean_from_the_stack_with_no_layer": -0.121}, "r2SCAN": {"vacuum_step_hafnia_less_silica_eV": -1.023, "slab_gap_eV": 4.196, "highest_filled_state_shares": {"O": 0.95, "Si": 0.0, "Hf": 0.04, "Sc": 0.0, "Mg": 0.01}, "lowest_empty_state_shares": {"O": 0.38, "Si": 0.0, "Hf": 0.61, "Sc": 0.0, "Mg": 0.0}, "threshold_shift_V": -0.365, "largest_force_left_eV_per_angstrom": 0.094, "dopants": {"Mg": {"effective_coordination_number": 3.97, "oxygen_bond_angstrom": 2.015, "share_of_its_oxygens_on_Si": 0.45, "share_of_its_oxygens_on_Hf": 0.6}, "Sc": {"effective_coordination_number": 4.96, "oxygen_bond_angstrom": 2.079, "share_of_its_oxygens_on_Si": 0.64, "share_of_its_oxygens_on_Hf": 0.55}}, "Si_O_Si_bridges": 41, "oxygens_on_one_Si": 14, "O_O_bonds": 0}, "structure_from_the_learned_potentials": {"cell_angstrom": [10.5, 10.5, 28.0], "elements": "O O O Si O O Si Si O O O O O O Si O O Si Si O O O Si O O Si Si Si Si O O O Si Si O O O O O O O O O Si O Si O O O O O O Si Si Si O Si O Si O Si O O Si O Si Si O O O O O O O Hf O O O Hf O O O Hf O O O O Hf Hf Hf O Hf Hf Hf O Hf Hf O Hf O Hf Hf O O O Hf Hf O O O O O Hf O O O Hf O O O Hf Hf O Hf O Hf Hf O O O O O O O O O Hf O O O O O O O O O Sc Mg O Mg O O Sc Mg Mg O O Mg O O Mg", "tags": "00101011101100111000011000001111010101111000110011001100011111110000110021212221121112122211212111211121221221111212221222212111111222112222121211111111111111111", "positions_angstrom": [[1.993, 1.491, 8.931], [4.124, 2.274, 7.534], [1.343, 9.315, 12.594], [9.264, 4.665, 6.01], [8.736, 8.74, 9.89], [5.684, 2.677, 5.503], [4.455, 9.729, 9.552], [0.128, 5.128, 13.296], [7.981, 0.637, 10.393], [8.797, 4.752, 7.565], [7.791, 6.603, 11.19], [1.081, 5.584, 9.504], [2.145, 7.383, 7.994], [10.11, 0.345, 8.687], [6.842, 5.284, 11.052], [9.412, 8.35, 12.336], [3.293, 3.807, 9.672], [0.971, 0.713, 7.924], [4.201, 2.12, 5.928], [4.209, 0.537, 5.566], [8.827, 8.846, 6.02], [3.851, 2.63, 12.66], [8.694, 10.224, 9.253], [0.707, 1.694, 6.641], [6.186, 9.282, 5.999], [2.077, 8.446, 6.762], [9.853, 7.606, 6.329], [4.667, 9.713, 6.387], [4.741, 1.491, 13.388], [4.267, 7.802, 12.427], [8.86, 2.171, 12.261], [6.891, 4.687, 9.512], [0.854, 7.152, 8.959], [9.794, 2.891, 11.171], [7.365, 2.613, 7.634], [5.561, 2.274, 14.57], [4.688, 10.034, 7.976], [0.674, 6.602, 12.843], [3.241, 6.603, 10.138], [0.711, 7.968, 10.399], [3.322, 9.824, 16.55], [10.065, 7.369, 7.956], [2.804, 2.816, 5.355], [7.881, 3.848, 8.551], [2.996, 9.808, 10.13], [6.665, 0.182, 11.264], [1.689, 9.894, 7.366], [1.978, 3.761, 7.632], [10.256, 4.307, 11.934], [5.323, 5.853, 11.211], [3.549, 8.567, 6.086], [7.71, 10.076, 8.023], [4.235, 7.394, 14.018], [2.488, 5.171, 10.251], [2.926, 2.761, 8.501], [8.186, 3.61, 5.337], [1.425, 3.113, 6.247], [5.158, 8.275, 9.921], [8.185, 8.18, 11.31], [6.215, 1.137, 12.534], [4.474, 7.233, 10.934], [6.803, 4.217, 12.26], [5.402, 0.323, 10.301], [0.492, 8.028, 12.059], [9.304, 6.249, 5.593], [7.235, 2.443, 6.011], [7.643, 9.903, 6.412], [7.726, 0.898, 5.721], [9.014, 3.243, 9.739], [1.337, 4.291, 14.093], [0.268, 4.088, 5.676], [0.856, 7.983, 5.778], [8.259, 4.885, 22.611], [9.337, 8.363, 19.033], [1.714, 3.132, 22.235], [8.197, 1.702, 15.142], [8.256, 1.386, 22.606], [0.243, 10.134, 20.849], [9.629, 8.383, 21.136], [2.871, 3.897, 16.419], [2.72, 7.704, 14.568], [0.241, 3.135, 20.847], [5.252, 8.715, 16.925], [6.995, 9.178, 11.81], [8.98, 6.78, 17.001], [2.966, 10.14, 20.651], [3.771, 6.472, 16.977], [1.715, 10.134, 22.237], [1.715, 6.632, 22.23], [6.966, 6.633, 22.238], [1.195, 1.067, 14.774], [0.231, 2.996, 18.506], [4.381, 8.385, 21.133], [2.836, 10.154, 18.489], [3.009, 8.385, 22.603], [8.09, 10.382, 18.51], [7.703, 7.042, 18.582], [6.79, 8.808, 18.579], [6.962, 3.133, 22.235], [3.834, 0.231, 13.728], [3.341, 3.064, 18.33], [9.133, 4.858, 16.366], [0.566, 1.384, 22.663], [4.161, 8.628, 18.828], [3.009, 4.883, 22.601], [9.629, 1.384, 21.135], [6.545, 1.863, 16.365], [5.818, 8.387, 22.663], [5.491, 3.132, 20.845], [1.796, 1.7, 18.002], [7.346, 1.717, 18.219], [9.318, 4.5, 18.687], [2.238, 9.79, 14.668], [2.968, 6.635, 20.647], [6.338, 6.954, 16.994], [5.494, 6.635, 20.849], [4.376, 1.383, 21.135], [0.568, 4.886, 22.661], [1.108, 6.388, 16.855], [8.217, 10.134, 20.652], [6.964, 10.134, 22.235], [9.627, 4.884, 21.136], [8.259, 8.384, 22.609], [5.441, 5.172, 17.31], [0.568, 8.381, 22.662], [2.439, 6.383, 18.49], [10.475, 8.219, 17.188], [5.172, 3.116, 17.367], [1.644, 4.474, 18.782], [9.699, 1.36, 19.102], [6.691, 5.256, 18.847], [8.216, 6.634, 20.653], [0.244, 6.633, 20.841], [5.817, 4.883, 22.66], [4.1, 1.249, 19.023], [7.307, 4.146, 16.427], [4.38, 4.883, 21.131], [5.815, 1.383, 22.662], [2.962, 3.129, 20.648], [3.008, 1.385, 22.611], [4.115, 4.961, 18.965], [8.213, 3.137, 20.651], [1.551, 8.431, 18.467], [5.495, 10.135, 20.842], [9.42, 5.145, 14.39], [6.233, 10.432, 16.65], [7.5, 2.641, 13.47], [1.932, 3.113, 12.437], [4.303, 5.746, 14.193], [4.468, 4.548, 12.603], [0.531, 9.11, 15.504], [0.727, 2.037, 11.231], [2.524, 5.686, 15.456], [9.864, 0.467, 15.416], [7.51, 3.51, 18.893], [2.58, 4.812, 11.804], [10.36, 3.258, 16.554], [1.65, 0.19, 11.103], [5.225, 8.244, 14.94], [9.256, 9.983, 17.006], [1.498, 2.799, 15.552]]}, "structure_after_r2SCAN": {"cell_angstrom": [10.5, 10.5, 28.0], "elements": "O O O Si O O Si Si O O O O O O Si O O Si Si O O O Si O O Si Si Si Si O O O Si Si O O O O O O O O O Si O Si O O O O O O Si Si Si O Si O Si O Si O O Si O Si Si O O O O O O O Hf O O O Hf O O O Hf O O O O Hf Hf Hf O Hf Hf Hf O Hf Hf O Hf O Hf Hf O O O Hf Hf O O O O O Hf O O O Hf O O O Hf Hf O Hf O Hf Hf O O O O O O O O O Hf O O O O O O O O O Sc Mg O Mg O O Sc Mg Mg O O Mg O O Mg", "tags": "00101011101100111000011000001111010101111000110011001100011111110000110021212221121112122211212111211121221221111212221222212111111222112222121211111111111111111", "positions_angstrom": [[1.993, 1.491, 8.931], [4.124, 2.274, 7.534], [1.288, 9.447, 12.457], [9.264, 4.665, 6.01], [8.732, 8.765, 9.878], [5.684, 2.677, 5.503], [4.459, 9.741, 9.534], [0.03, 5.22, 13.121], [7.986, 0.672, 10.376], [8.797, 4.752, 7.565], [7.808, 6.649, 11.159], [1.077, 5.587, 9.478], [2.145, 7.383, 7.994], [10.11, 0.345, 8.687], [6.838, 5.356, 10.994], [9.393, 8.422, 12.318], [3.278, 3.797, 9.677], [0.971, 0.713, 7.924], [4.201, 2.12, 5.928], [4.209, 0.537, 5.566], [8.827, 8.846, 6.02], [3.857, 2.744, 12.406], [8.692, 10.244, 9.248], [0.707, 1.694, 6.641], [6.186, 9.282, 5.999], [2.077, 8.446, 6.762], [9.853, 7.606, 6.329], [4.667, 9.713, 6.387], [4.698, 1.599, 13.159], [4.166, 7.9, 12.234], [8.898, 2.274, 12.251], [6.895, 4.729, 9.474], [0.854, 7.152, 8.959], [9.801, 2.959, 11.111], [7.365, 2.613, 7.634], [5.407, 2.399, 14.391], [4.688, 10.034, 7.976], [0.662, 6.702, 12.815], [3.301, 6.564, 9.968], [0.703, 7.973, 10.371], [3.222, 10.046, 16.267], [10.065, 7.369, 7.956], [2.804, 2.816, 5.355], [7.881, 3.848, 8.551], [2.996, 9.791, 10.092], [6.66, 0.221, 11.222], [1.689, 9.894, 7.366], [1.978, 3.761, 7.632], [10.209, 4.445, 11.734], [5.336, 5.938, 11.163], [3.549, 8.567, 6.086], [7.71, 10.076, 8.023], [4.174, 7.582, 13.834], [2.495, 5.185, 10.206], [2.926, 2.761, 8.501], [8.186, 3.61, 5.337], [1.425, 3.113, 6.247], [5.196, 8.293, 9.816], [8.17, 8.226, 11.297], [6.221, 1.227, 12.442], [4.461, 7.264, 10.796], [6.755, 4.295, 12.196], [5.389, 0.35, 10.272], [0.467, 8.119, 12.004], [9.304, 6.249, 5.593], [7.235, 2.443, 6.011], [7.643, 9.903, 6.412], [7.726, 0.898, 5.721], [8.995, 3.226, 9.688], [1.21, 4.4, 13.952], [0.268, 4.088, 5.676], [0.856, 7.983, 5.778], [8.015, 5.082, 22.27], [9.115, 8.532, 18.689], [1.471, 3.33, 21.894], [8.069, 1.833, 15.025], [8.013, 1.583, 22.266], [-0.0, 10.331, 20.509], [9.386, 8.58, 20.796], [2.846, 4.202, 16.16], [2.648, 7.9, 14.34], [-0.002, 3.332, 20.507], [5.088, 8.872, 16.694], [6.97, 9.219, 11.784], [8.777, 6.954, 16.632], [2.723, 10.337, 20.311], [3.562, 6.777, 16.694], [1.472, 10.33, 21.897], [1.472, 6.829, 21.89], [6.723, 6.83, 21.898], [1.14, 1.303, 14.479], [-0.005, 3.194, 18.187], [4.138, 8.582, 20.793], [2.616, 10.334, 18.169], [2.766, 8.582, 22.263], [7.854, 10.503, 18.158], [7.494, 7.157, 18.229], [6.564, 8.898, 18.322], [6.719, 3.33, 21.895], [3.736, 0.354, 13.399], [3.153, 3.284, 18.053], [8.899, 5.018, 16.063], [0.323, 1.581, 22.323], [3.938, 8.852, 18.54], [2.766, 5.08, 22.261], [9.386, 1.58, 20.795], [6.377, 2.029, 16.176], [5.575, 8.584, 22.323], [5.248, 3.329, 20.505], [1.604, 1.993, 17.516], [7.178, 1.889, 18.005], [9.054, 4.694, 18.335], [2.144, 9.996, 14.436], [2.725, 6.832, 20.307], [6.141, 7.102, 16.642], [5.25, 6.832, 20.508], [4.133, 1.58, 20.795], [0.325, 5.083, 22.32], [0.906, 6.568, 16.519], [7.974, 10.331, 20.312], [6.721, 10.331, 21.895], [9.384, 5.081, 20.796], [8.016, 8.58, 22.268], [5.154, 5.357, 16.896], [0.325, 8.578, 22.321], [2.212, 6.572, 18.172], [10.258, 8.397, 16.866], [5.044, 3.293, 17.195], [1.409, 4.671, 18.464], [9.539, 1.524, 18.76], [6.42, 5.437, 18.464], [7.973, 6.831, 20.312], [0.0, 6.83, 20.501], [5.574, 5.08, 22.32], [3.839, 1.436, 18.701], [7.08, 4.288, 16.019], [4.137, 5.08, 20.791], [5.572, 1.58, 22.321], [2.719, 3.326, 20.308], [2.765, 1.582, 22.271], [3.877, 5.191, 18.632], [7.97, 3.334, 20.311], [1.334, 8.628, 18.134], [5.252, 10.332, 20.502], [9.237, 5.238, 14.096], [6.163, 10.576, 16.503], [7.472, 2.783, 13.381], [1.928, 3.198, 12.406], [4.282, 5.942, 14.095], [4.489, 4.649, 12.55], [0.427, 9.346, 15.245], [0.74, 2.141, 11.17], [2.313, 5.951, 15.14], [9.766, 0.67, 15.146], [7.2, 3.706, 18.594], [2.576, 4.928, 11.775], [10.175, 3.471, 16.241], [1.736, 0.332, 11.04], [5.141, 8.512, 14.684], [9.072, 10.132, 16.678], [1.422, 2.96, 15.465]]}, "run_times": ["melt and quench of 2 cells with the learned potential PET-MAD, 64 runs (161 atoms): 1,972 to 5,791 s each on 4 vCPUs (AMD EPYC, Intel Xeon).", "r²SCAN relaxation, 128 runs (161 atoms): 85 to 767 s each on 16 vCPUs (AMD EPYC, Intel Xeon).", "HSE06 single point, 4 runs (161 atoms): 411 to 1,130 s each on 16 vCPUs (AMD EPYC, Intel Xeon)."]}